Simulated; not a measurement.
{"material": "amorphous La₂Si₂O₇", "defect": "interstitial Al", "method": "These results are calculated by density functional theory, in the hybrid HSE06 unless a key names another functional. The film is modelled by 6 periodic cells, with no surface, which were chosen from 8 for a low energy, a wide gap and few dangling bonds. First the learned potential PET-MAD-S 1.6 quenched them from the melt at about 70 K/ps, with springs to keep hot anions from pairing. r²SCAN then aged each by keeping whichever of over 100 local disturbances lowered it, and r²SCAN+rVV10 relaxed it to zero stress. Plain r²SCAN then relaxed its atoms once more. Each site is a random hollow of a cell. The film only relaxes about the defect, and isn't melted or annealed with it, so an impurity that was there during growth may be bonded otherwise. The search can move the defect by a bond or more, and to another place at each charge. Our plane-wave PAW DFT code relaxed each charge at fixed volume and spin, first in r²SCAN (500 eV) from distorted starts and from the neighbouring charges' structures, and then in HSE06 (450 eV) from the best of those, at Γ. Spin–orbit coupling and zero-point motion are left out. Charged cells have Kumagai and Oba's correction, and vertical levels that of Gake et al., both in our own code, with the film's dielectric constants from perturbation theory in r²SCAN, at Γ in one to three of its cells.", "known_error": "In our tests, mostly on vacancies, H and main-group guests in oxides and nitrides, a site's thermodynamic level in HSE06 moved by 0.05 eV in VASP at the same structures (root mean square), by 0.2 in a cell four times as large, and by 0.2 with 60% more starts, which moved a mean of six sites by 0.1. Most hardly moved, and a few by 1 eV or more. Those starts moved HSE06's vertical levels by 0.4 eV, and formation energies in both HSE06 and r²SCAN by 0.2, apart from two sites in Si₃N₄. Where we compared them, HSE06's gaps of such cells lay from about 1.5 eV under measured ones (SiO₂ and AlN) to about 1 over (Nb₂O₅), so whether a level near an edge is in a real film's gap isn't settled.", "check_against_measurements": "In HSE06, eleven vertical levels in amorphous oxides were 0.9 eV from measured absorption, photoemission and detrapping energies (root mean square), which misses our bar of 0.6, though an absorption also has the attraction that these leave out. The error in a change was 1.2 eV, against 2.1 for predicting none. HSE06's thermodynamic levels in two silicate glasses failed against redox potentials in melts: under 80% of pairs were in order, and changes were worse than predicting none. A melt compensates each charge and these cells don't, and the errors follow the defect's charge, by about 1 eV for each unit.", "definitions": "A level is the Fermi level at which two relaxed charges are equal in energy, whatever barrier lies between them. A vertical level keeps the atoms of its first charge, and has no attraction between electron and hole. Each method's edges are its own highest filled and lowest empty levels of the same cell with nothing added. They can be tail states, and they and the film's own traps can lie on the miscoordinated atoms that a fast quench leaves. U is the level at which a charge gains an electron less that at which it loses one. It is given only at sites where every carrier is on or beside the defect, and the spin on the Al changes in both steps with no bond between anions made or broken, so its mean needn't be the difference of the mean levels. A carrier counts as spread if under about half of it lies in a sphere of 15 atoms' volume. So small a cell can't hold a shallow, hydrogen-like state. A state with no unpaired electron is spin-restricted. Each method has its own state of each charge, which is the lowest that it found, except that one with a spread carrier has to be 0.7 eV lower to count, and one with a carrier trapped elsewhere 0.5 eV. Charges that weren't tried can be lower, as the film itself can trap further carriers. A bond is any contact within 0.45 Å of the covalent radii's sum that no third atom bridges at over 80°. Formation energies have the Fermi level at the method's own valence edge, and exchange atoms with fcc Al. They leave out what the glass itself gained, where undoing the defect shows a gain. If the Al held all the change, its formal valence would be the charge. An atom's spin or share is that in its Voronoi cell.", "charges_tried": ["+3", "+2", "+1"], "site": "1 of 6", "place_angstrom": [5.51, 2.57, 6.92], "the_host_cells_atoms_by_number_of_bonds_in_r2scan": {"La": {"6": 1, "7": 9, "8": 8, "9": 2}, "O": {"2": 4, "3": 41, "4": 25}, "Si": {"4": 20}}, "structure_before_relaxing_made_from_the_r2scan_host": {"lattice_angstrom": [[11.653, -0.298, -0.091], [-0.302, 11.568, 0.179], [-0.093, 0.178, 11.72]], "positions_angstrom": {"La1": [3.05, 7.36, 1.51], "La2": [6.47, 0.7, 4.07], "La3": [3.47, 11.09, 6.94], "La4": [6.36, 5.7, 11.92], "La5": [8.95, 8.42, 9.09], "La6": [4.01, 3.7, 6.88], "La7": [3.03, 3.12, 10.58], "La8": [7.84, 4.84, 3.77], "La9": [9.63, 1.43, 6.59], "La10": [5.71, 7.01, 6.27], "La11": [9.17, 8.69, 0.76], "La12": [8.57, 8.97, 4.64], "La13": [1.83, 1.69, 4.44], "La14": [5.5, 8.92, 10.52], "La15": [0.8, 5.25, 5.15], "La16": [1.0, 9.19, 10.08], "La17": [8.25, 2.03, 0.75], "La18": [0.55, 9.43, 4.1], "La19": [9.4, 4.16, 9.6], "La20": [11.39, 0.55, 10.9], "O21": [3.84, 5.47, 2.42], "O22": [8.76, 4.33, 6.16], "O23": [4.44, 1.96, 8.68], "O24": [2.73, 4.1, 4.5], "O25": [10.22, 10.45, 3.8], "O26": [8.05, 2.73, 8.0], "O27": [0.82, 5.03, 11.79], "O28": [10.61, 6.12, 10.33], "O29": [3.31, 9.56, 11.32], "O30": [4.71, 10.83, 9.09], "O31": [1.0, 10.98, 5.93], "O32": [3.72, 4.87, 9.14], "O33": [5.69, 11.17, 6.44], "O34": [7.97, -0.02, 8.05], "O35": [0.23, 3.85, 2.39], "O36": [10.78, 2.97, 7.98], "O37": [6.52, 0.99, 10.16], "O38": [7.56, 9.22, 2.39], "O39": [1.23, 7.6, 6.42], "O40": [7.45, 6.61, 2.19], "O41": [8.63, 6.14, 8.18], "O42": [8.06, 11.12, 5.7], "O43": [10.46, 9.49, 10.63], "O44": [6.14, 7.95, 4.11], "O45": [10.28, 7.98, 2.83], "O46": [1.17, 2.32, 9.37], "O47": [5.41, 7.98, 1.34], "O48": [3.39, 6.13, 6.46], "O49": [8.51, 0.49, 2.81], "O50": [10.4, 10.99, 7.6], "O51": [1.55, 3.96, 7.16], "O52": [1.65, 11.4, 3.25], "O53": [1.45, 2.31, 0.5], "O54": [10.66, 6.03, 1.2], "O55": [1.34, 11.13, 11.65], "O56": [3.66, 11.09, 1.59], "O57": [4.09, 11.18, 4.22], "O58": [7.81, 4.11, 11.17], "O59": [0.66, 1.55, 6.87], "O60": [7.17, 2.53, 5.49], "O61": [6.12, 1.41, 1.72], "O62": [10.69, 6.03, 6.61], "O63": [3.95, 0.71, 10.83], "O64": [10.16, -0.5, 1.01], "O65": [0.85, 6.93, 3.27], "O66": [4.82, 3.41, 0.33], "O67": [7.3, 9.07, 7.2], "O68": [8.18, 6.73, 5.61], "O69": [11.04, 1.25, 2.76], "O70": [9.22, 3.16, 2.77], "O71": [10.53, 2.89, 11.73], "O72": [5.28, 4.91, 4.62], "O73": [1.35, 10.97, 8.48], "O74": [6.67, 3.88, 2.0], "O75": [4.08, 6.75, 11.0], "O76": [11.21, 8.07, 8.29], "O77": [10.62, 8.46, 5.73], "O78": [5.19, 7.18, 8.74], "O79": [3.65, 8.7, 6.68], "O80": [7.6, 7.63, 10.94], "O81": [2.58, 7.3, 8.74], "O82": [3.49, 1.66, 5.88], "O83": [9.09, 1.1, 10.24], "O84": [4.41, 2.93, 3.01], "O85": [7.55, 10.25, 10.46], "O86": [6.26, 4.59, 7.09], "O87": [11.2, 2.86, 4.73], "O88": [2.76, 9.1, 3.09], "O89": [10.27, 5.47, 3.82], "O90": [0.98, 7.61, 11.83], "Si91": [9.04, 5.86, 6.67], "Si92": [5.41, 2.85, 1.72], "Si93": [0.38, 3.47, 0.78], "Si94": [0.31, 11.45, 7.35], "Si95": [5.01, 0.74, 9.56], "Si96": [6.53, 7.95, 2.53], "Si97": [10.01, -0.03, 2.56], "Si98": [7.11, 10.66, 6.96], "Si99": [7.39, 3.51, 6.77], "Si100": [7.89, 0.19, 9.69], "Si101": [11.33, 7.54, 6.81], "Si102": [3.9, 6.44, 9.42], "Si103": [0.68, 2.85, 7.93], "Si104": [2.75, 7.46, 7.09], "Si105": [-0.1, 6.41, 11.7], "Si106": [10.93, 6.48, 2.76], "Si107": [3.11, 10.69, 3.06], "Si108": [4.08, 4.46, 3.64], "Si109": [2.93, 11.05, 11.85], "Si110": [10.71, 2.8, 3.18], "Al111": [5.51, 2.57, 6.92]}}, "gap_in_hse06_ev": 6.17, "gap_in_r2scan_ev": 4.92, "levels": [{"charges": "+3/+2", "above_valence_edge_in_hse06_ev": 4.56, "below_conduction_edge_in_hse06_ev": 1.6, "above_valence_edge_in_r2scan_ev": 3.8}, {"charges": "+2/+1", "above_valence_edge_in_hse06_ev": 3.69, "below_conduction_edge_in_hse06_ev": 2.48, "above_valence_edge_in_r2scan_ev": 2.95}, {"charges": "+3/+1", "above_valence_edge_in_hse06_ev": 4.13, "below_conduction_edge_in_hse06_ev": 2.04, "above_valence_edge_in_r2scan_ev": 3.38}], "vertical_levels": [{"from_charge": "+2", "to_charge": "+3", "above_valence_edge_in_hse06_ev": 1.46, "below_conduction_edge_in_hse06_ev": 4.71}, {"from_charge": "+2", "to_charge": "+1", "above_valence_edge_in_hse06_ev": 5.19, "below_conduction_edge_in_hse06_ev": 0.98}, {"from_charge": "+1", "to_charge": "+2", "above_valence_edge_in_hse06_ev": 0.55, "below_conduction_edge_in_hse06_ev": 5.62}], "u_by_charge_in_hse06_ev": {"+2": -0.88}, "states_in_hse06": [{"charge": "+3", "unpaired_electrons": 0, "lowest_of_the_charges_tried_at_fermi_levels": "below 4.13 eV", "formation_energy_in_r2scan_ev": -9.4, "correction_included_in_hse06_ev": 1.28, "bonds_of_the_added_Al": "O at 1.77, O at 1.78, O at 1.80, O at 1.85 Å", "unpaired_electrons_tried_in_either_method": [0], "starts": {"HSE06": 1, "r²SCAN": 9}, "largest_force_ev_per_angstrom": 0.021, "relaxed_positions_of_atoms_that_moved_over_0.15_angstrom": {"La1": [3.18, 7.55, 1.67], "La2": [6.5, -0.55, 1.63], "La3": [3.24, 10.87, 7.22], "La4": [6.5, 5.76, 11.53], "La5": [8.97, 8.57, 8.83], "La8": [7.85, 5.03, 3.61], "La9": [9.67, 1.36, 6.4], "La11": [9.28, 8.57, 0.68], "La13": [1.76, 1.77, 4.7], "La14": [5.44, 8.95, 10.35], "La15": [0.9, 5.26, 5.02], "La16": [0.89, 9.0, 10.12], "La17": [8.44, 2.4, 0.7], "La19": [9.76, 4.37, 9.51], "O21": [3.69, 5.66, 2.67], "O22": [8.52, 4.19, 5.98], "O23": [4.11, 1.94, 8.68], "O24": [2.89, 3.95, 4.57], "O25": [10.13, 10.63, 3.94], "O26": [8.0, 2.31, 7.62], "O27": [1.0, 5.0, 11.92], "O28": [10.99, 6.19, 10.36], "O30": [4.55, 10.88, 9.16], "O31": [0.96, 10.87, 6.05], "O33": [5.55, 11.31, 6.6], "O34": [7.74, -0.63, 8.48], "O37": [6.39, 1.26, 9.88], "O38": [7.7, 9.24, 2.46], "O39": [1.22, 7.41, 6.42], "O40": [7.5, 6.71, 1.83], "O41": [8.69, 6.01, 8.1], "O42": [8.0, 11.13, 5.95], "O43": [10.35, 9.44, 10.5], "O44": [6.34, 7.77, 4.02], "O46": [1.06, 2.43, 9.41], "O47": [5.48, 8.42, 1.44], "O49": [8.55, 0.39, 2.22], "O50": [10.28, 10.84, 7.59], "O51": [1.55, 3.75, 6.99], "O52": [1.93, 11.62, 3.55], "O57": [4.67, 11.48, 3.92], "O58": [8.03, 4.31, 10.9], "O59": [0.62, 1.41, 6.98], "O60": [6.5, 2.37, 5.45], "O61": [6.16, 1.65, 1.23], "O62": [10.66, 5.86, 6.5], "O64": [10.58, -0.83, 1.08], "O65": [0.88, 7.09, 3.34], "O66": [4.85, 3.76, 0.2], "O67": [7.05, 9.0, 7.03], "O69": [10.99, 1.27, 2.62], "O73": [1.2, 10.86, 8.61], "O74": [6.83, 4.06, 1.73], "O76": [11.17, 7.94, 8.2], "O80": [7.65, 7.9, 10.66], "O82": [3.8, 1.39, 5.77], "O83": [9.0, 0.98, 10.38], "O84": [4.58, 3.12, 2.83], "O85": [6.93, 10.69, 11.26], "O86": [6.2, 4.41, 7.21], "O88": [2.95, 9.3, 3.4], "O90": [1.17, 7.63, 12.01], "Si91": [9.0, 5.68, 6.57], "Si92": [5.51, 3.1, 1.51], "Si94": [0.18, 11.3, 7.43], "Si95": [4.87, 0.83, 9.55], "Si97": [10.08, -0.09, 2.43], "Si98": [6.95, 10.63, 7.07], "Si99": [7.2, 3.29, 6.64], "Si100": [7.66, 0.23, 9.93], "Si101": [11.3, 7.38, 6.73], "Si105": [0.13, 6.41, 11.83], "Si107": [3.31, 10.87, 3.21], "Al111": [5.42, 0.98, 5.18]}}, {"charge": "+2", "unpaired_electrons": 1, "carriers": "on or beside the defect", "formation_energy_in_r2scan_ev": -5.6, "correction_included_in_hse06_ev": 0.69, "bonds_of_the_added_Al": "O at 1.77, O at 1.78, O at 1.80 Å", "atoms_with_most_spin": [{"atom": "Al111", "spin": 0.51}, {"atom": "La2", "spin": 0.2, "from_the_added_atom_angstrom": 3.2, "bonds": "O at 2.26, O at 2.33, O at 2.39, O at 2.47, O at 2.68 Å"}], "other_minima": [{"uncorrected_energy_over_this_in_hse06_ev": 0.12, "unpaired_electrons": 1}], "unpaired_electrons_tried_in_either_method": [1], "starts": {"HSE06": 2, "r²SCAN": 21}, "largest_force_ev_per_angstrom": 0.022, "relaxed_positions_of_atoms_that_moved_over_0.15_angstrom": {"La2": [6.39, -0.39, 2.6], "La3": [3.38, 10.92, 7.05], "La17": [8.34, 2.24, 0.71], "La19": [9.58, 4.2, 9.56], "O21": [3.76, 5.56, 2.6], "O22": [8.57, 4.28, 6.12], "O26": [8.09, 2.87, 8.14], "O33": [5.63, 11.37, 6.51], "O36": [10.81, 2.89, 7.83], "O43": [10.39, 9.38, 10.57], "O47": [5.38, 8.14, 1.41], "O49": [8.58, 0.36, 2.31], "O50": [10.46, 11.23, 7.46], "O57": [4.14, 11.04, 4.15], "O58": [7.93, 4.24, 11.08], "O59": [1.06, 1.58, 6.91], "O60": [6.74, 2.48, 5.92], "O61": [6.08, 1.48, 1.38], "O64": [10.54, -0.78, 1.03], "O66": [4.82, 3.6, 0.3], "O67": [7.15, 9.14, 7.18], "O70": [9.2, 3.06, 2.9], "O82": [3.96, 1.58, 5.73], "O86": [6.17, 4.72, 7.28], "Si97": [10.11, -0.12, 2.43], "Si99": [7.26, 3.59, 7.0], "Al111": [5.64, 1.24, 5.28]}}, {"charge": "+1", "unpaired_electrons": 0, "carriers": "on or beside the defect", "lowest_of_the_charges_tried_at_fermi_levels": "above 4.13 eV", "formation_energy_in_r2scan_ev": -2.65, "correction_included_in_hse06_ev": 0.24, "bonds_of_the_added_Al": "O at 1.73, O at 1.78, O at 1.86, Si at 2.50 Å", "unpaired_electrons_tried_in_either_method": [0, 2], "starts": {"HSE06": 1, "r²SCAN": 30}, "largest_force_ev_per_angstrom": 0.045, "relaxed_positions_of_atoms_that_moved_over_0.15_angstrom": {"La2": [6.68, -0.06, 3.31], "La5": [8.87, 8.24, 9.13], "La6": [3.92, 3.87, 6.98], "La8": [7.79, 4.63, 3.78], "La9": [9.5, 1.57, 6.34], "La12": [8.64, 8.8, 4.63], "La13": [2.42, 1.57, 4.21], "La15": [0.69, 5.14, 5.06], "La17": [8.25, 2.17, 0.65], "La19": [9.59, 4.13, 9.6], "La20": [11.49, 0.68, 10.92], "O21": [3.82, 5.53, 2.6], "O22": [8.43, 4.19, 6.19], "O26": [8.03, 2.92, 8.29], "O27": [0.86, 5.11, 11.9], "O29": [3.28, 9.53, 11.12], "O31": [1.26, 11.18, 5.75], "O33": [5.79, 11.53, 6.5], "O34": [8.12, 0.02, 7.99], "O36": [10.79, 2.84, 7.74], "O39": [1.18, 7.39, 6.46], "O40": [7.35, 6.59, 2.34], "O41": [8.66, 5.99, 8.22], "O42": [8.05, 10.9, 5.62], "O43": [10.37, 9.32, 10.54], "O44": [6.09, 8.1, 4.18], "O46": [1.09, 2.52, 9.39], "O49": [8.7, 0.36, 2.23], "O50": [10.58, 11.42, 7.14], "O51": [1.49, 4.22, 7.22], "O52": [1.62, 11.35, 3.0], "O55": [1.39, 11.18, 11.47], "O56": [3.7, 10.86, 1.47], "O57": [3.97, 11.27, 4.07], "O58": [7.93, 4.27, 11.15], "O59": [1.3, 1.72, 6.88], "O60": [7.08, 1.84, 4.51], "O61": [6.08, 1.38, 1.56], "O62": [10.57, 5.9, 6.53], "O64": [10.68, -0.77, 1.0], "O67": [7.07, 9.13, 7.31], "O72": [5.33, 4.72, 4.69], "O73": [1.34, 10.92, 8.3], "O76": [11.09, 7.98, 8.22], "O79": [3.5, 8.74, 6.71], "O82": [4.2, 1.74, 5.76], "O86": [6.13, 4.86, 7.4], "O87": [11.02, 2.82, 4.73], "Si91": [8.92, 5.7, 6.67], "Si94": [0.51, 11.68, 7.13], "Si97": [10.23, -0.12, 2.41], "Si99": [7.06, 3.55, 7.19], "Si101": [11.27, 7.39, 6.78], "Si107": [3.05, 10.59, 2.92], "Si109": [2.96, 11.0, 11.7], "Al111": [5.97, 1.75, 5.84]}}]}